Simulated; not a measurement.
{"formula": "Zr2Ni2GaBi", "space_group": "I-42d", "property": "lattice thermal conductivity", "of": {"temperature_K": 300}, "method": {"name": "the phonons' Boltzmann equation with three-phonon, four-phonon and isotope scattering, and wave-like tunnelling between branches, on forces from r²SCAN", "program": "The DFT code, phono3py 4.13 and FourPhonon 1.3, with our own scripts for the force constants", "known_error": "In our test of r²SCAN near 300 K on 44 crystals that are bonded in three dimensions, it lay typically 13% above single crystals' measured values and 50% above polycrystals', and one in ten was off by a factor of 2."}, "notes": ["The crystal is taken as perfectly ordered, and any mixing of its elements on one kind of site, as in a solid solution, would usually lower the conductivity, and greatly if their masses differ widely.", "The conductivity is a mean over directions, for the perfect lattice as it is at 0 K, whether or not that survives to this temperature.", "The force constants were fitted to the forces in 118 randomly displaced supercells, with Born charges found by perturbation theory with r²SCAN.", "The strongest bonds set the cubic forces' share, which says little of a loosely held atom.", "The carriers' medians are weighted by the heat that each mode carries, and that of the free path needn't be the product of the other two. These medians follow whichever modes still carry the heat, so more scattering can raise them.", "Branches are counted from the lowest at each wavevector.", "The phonons' mesh has 810 wavevectors, and a listed mode's share of the heat is that of all its equivalent wavevectors together. The modes nearest Γ also stand for the longer waves that the mesh misses, so their shares, and those of the lowest frequencies, depend on the mesh.", "Tunnelling between branches is in the conductivity, and is left out of the shares of the heat and of the medians.", "Wavevectors q are in the reciprocal axes of the conventional cell.", "The vibrations are calculated without spin–orbit coupling, which can shift them with such heavy atoms.", "The remaining notes are on the crystal's structure and ground state.", "In an intermetallic compound, boride, carbide or silicide of a transition metal, the gap in r²SCAN can be too wide as well as too narrow."], "structure": {"cell": {"a": 6.074, "c": 12.105}, "sites": [["Zr", "8c", 0, 0, 0.2413], ["Ni", "8d", 0.2399, 0.25, 0.125], ["Ga", "4a", 0, 0, 0], ["Bi", "4b", 0, 0, 0.5]], "relaxed_in": "r²SCAN", "starting_structure": "a calculated one from the Open Quantum Materials Database"}, "values": {"conductivity_W_per_m_K": 8.3, "conductivity_by_axis_W_per_m_K": {"a": 8.7, "b": 8.7, "c": 7.3}, "isotopically_pure_conductivity_W_per_m_K": 8.4, "conductivity_in_100_nm_grains_W_per_m_K": 5.0, "conductivity_by_axis_within_one_100_nm_grain_W_per_m_K": {"a": 5.4, "b": 5.4, "c": 4.3}, "frequency_below_which_heat_is_carried_in_100_nm_grains_cm-1": {"50%": 74, "90%": 157}, "percent_of_heat_by_the_lowest_three_branches_in_100_nm_grains": 62, "lattice_thermal_diffusivity_mm2_per_s": 3.9, "isochoric_heat_capacity_MJ_per_m3_K": 2.1, "heat_carriers": {"median_free_path_nm": 57, "median_speed_km_per_s": 2.7, "median_lifetime_ps": 19, "percent_of_heat_capacity_that_carries_half_the_heat": 1.2}, "frequency_below_which_heat_is_carried_cm-1": {"50%": 63, "90%": 138}, "percent_of_heat_by_frequency_cm-1": {"0 to 20": 5, "20 to 40": 18, "40 to 60": 23, "60 to 80": 23, "80 to 100": 12, "100 to 120": 5, "120 to 140": 5, "140 to 160": 4, "160 to 180": 3, "over 180": 3}, "percent_of_heat_by_branch": {"1": 22, "2": 25, "3": 28, "4": 2, "5": 4, "6": 1, "7 to 36": 17}, "modes_that_carry_the_most_heat": [{"branch": 3, "at": "q = (1/9, 0, 1/5)", "equivalent_wavevectors": 8, "frequency_cm-1": 41, "speed_km_per_s": 4.9, "lifetime_ps": 48, "percent_of_heat": 4.0}, {"branch": 3, "at": "q = (1/9, 0, 0)", "equivalent_wavevectors": 4, "frequency_cm-1": 32, "speed_km_per_s": 5.2, "lifetime_ps": 59, "percent_of_heat": 3.4}, {"branch": 3, "at": "q = (1/9, 1/9, 1/5)", "equivalent_wavevectors": 8, "frequency_cm-1": 51, "speed_km_per_s": 4.7, "lifetime_ps": 37, "percent_of_heat": 2.6}, {"branch": 3, "at": "q = (2/9, 1/9, 1/5)", "equivalent_wavevectors": 16, "frequency_cm-1": 72, "speed_km_per_s": 4.4, "lifetime_ps": 22, "percent_of_heat": 2.3}, {"branch": 3, "at": "q = (1/9, 1/9, 0)", "equivalent_wavevectors": 4, "frequency_cm-1": 44, "speed_km_per_s": 4.9, "lifetime_ps": 47, "percent_of_heat": 2.1}, {"branch": 3, "at": "q = (0, 0, 1/5)", "equivalent_wavevectors": 2, "frequency_cm-1": 29, "speed_km_per_s": 5.1, "lifetime_ps": 81, "percent_of_heat": 2.0}, {"branch": 2, "at": "q = (1/9, 0, 0)", "equivalent_wavevectors": 4, "frequency_cm-1": 17, "speed_km_per_s": 2.8, "lifetime_ps": 120, "percent_of_heat": 2.0}, {"branch": 2, "at": "q = (1/9, 0, 1/5)", "equivalent_wavevectors": 8, "frequency_cm-1": 25, "speed_km_per_s": 3.0, "lifetime_ps": 56, "percent_of_heat": 1.8}], "heat_capacity_weighted_anharmonic_linewidth_percent_of_frequency": 0.59, "cubic_forces_at_classical_thermal_displacements_percent_of_harmonic": 13, "four_phonon_percent_of_heat_carrying_phonons_scattering": 3, "tunnelling_percent_of_conductivity": 2}, "ground_state": {"method": "r²SCAN", "program": "dft", "energy_above_hull_meV_per_atom": 0, "magnetic_order": "none"}, "notes_on_the_results": {"notes": ["The conductivity would be 3% higher without four-phonon scattering, and 1% higher in the relaxation-time approximation.", "Our own correction for the longest sound waves, which phono3py's mesh samples poorly, gives 10% of the conductivity.", "The grains' walls are taken to scatter every phonon. The conductivity in grains includes 0.20 W/(m K) of tunnelling, which was calculated again with the walls' scattering added to the modes' widths. The values by axis within one grain include tunnelling.", "By the fitted force constants, the lowest optical mode at Γ is 84 cm⁻¹, moving the atoms mostly along c, with 69% of its kinetic energy on Bi and 24% on Zr; and the lowest mode of the waves that double the cell, at the zone-boundary point q = (0, 0, 1), is 65 cm⁻¹, moving the atoms mostly perpendicular to c, with 62% of its kinetic energy on Bi, 22% on Zr and 13% on Ni. A mode can be low because its atoms are heavy, so these shares needn't show which atom is held most loosely.", "A separate calculation of its harmonic spectrum, by frozen waves, found no imaginary mode at its own wavevectors."]}, "run_times": {"this_property": ["Drawing of randomly displaced supercells: 1 s on 4 vCPUs (AMD EPYC).", "r²SCAN single point, 112 runs: from 8 s (36 atoms, 12 k-points) to 62 s (60 atoms, 16 k-points) on 16 vCPUs, summing to 51 min.", "r²SCAN single point, 10 runs (36 atoms, 9 k-points): 25 to 64 s each on 4 vCPUs (Intel Xeon), summing to 8.0 min.", "r²SCAN DFPT permittivity and Born charges with their ground state (12 atoms, 200 k-points, further k-points of its own for the field's response): 44 s on 16 vCPUs (AMD EPYC).", "phono3py and FourPhonon, phonon Boltzmann transport with three-phonon scattering and randomly sampled four-phonon processes, after a fit of force constants to given forces (12 atoms, 810 three-phonon q-points): 3.9 min on 16 vCPUs (AMD EPYC).", "Together these used 15 vCPU-hours."]}}